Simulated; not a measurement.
{"formula": "SrCaYBiO6", "space_group": "P-1", "property": "elastic stiffness", "method": {"name": "r²SCAN, from the stresses under strains of about 1% with the atoms relaxed, at 0 K", "program": "dft", "known_error": "In our tests of r²SCAN on semiconductors and insulators without moments, the bulk modulus was typically 6% from the measured one (167 crystals), and the shear modulus 4%, mostly too high (57)."}, "notes": ["The constants are the independent ones, in Voigt's notation, with x along a and y in the plane of a and b.", "The first three moduli are a polycrystal's, as Hill's means of Reuss's and Voigt's bounds, and they give the sound speeds and the Debye temperature. The hydrostatic bulk modulus is a single crystal's, in the limit of zero pressure. The minimum conductivity is Cahill's estimate of what vibrations alone would carry in the same solid fully disordered, at high temperature, and isn't the crystal's.", "An elastically stable crystal can still have unstable vibrations.", "The values leave out spin–orbit coupling.", "The remaining notes are on the crystal's structure and ground state.", "The gap in r²SCAN is typically 20 to 30% too narrow, by our tests."], "caution": "The crystal's structure or ground state is in some doubt; see the notes after the results.", "values": {"bulk_modulus_GPa": 132, "shear_modulus_GPa": 68.5, "young_modulus_GPa": 175, "poisson_ratio": 0.28, "elastically_stable": true, "elastic_constants_GPa": {"C11": 211, "C12": 103, "C13": 77.2, "C22": 237, "C23": 77.5, "C33": 227, "C44": 69.3, "C55": 61.0, "C66": 76.6, "C14": -1.8, "C15": 1.6, "C16": 8.2, "C24": 2.4, "C25": 5.8, "C26": 2.9, "C34": 3.2, "C35": -6.7, "C36": 2.2, "C45": -3.0, "C46": 3.2, "C56": -1.9}, "density_g_per_cm3": 6.04, "hydrostatic_bulk_modulus_GPa": 131, "bulk_modulus_bounds_GPa": [131, 132], "shear_modulus_bounds_GPa": [67.7, 69.2], "universal_anisotropy_index": 0.11, "bulk_over_shear_modulus": 1.92, "young_moduli_along_x_y_z_GPa": [156, 178, 189], "linear_compressibilities_along_x_y_z_per_TPa": [2.7, 2.16, 2.76], "longitudinal_sound_speed_km_per_s": 6.08, "transverse_sound_speed_km_per_s": 3.37, "mean_sound_speed_km_per_s": 3.75, "debye_temperature_K": 460, "minimum_lattice_thermal_conductivity_W_per_m_K": 1.2}, "structure": {"cell": {"a": 5.788, "b": 5.964, "c": 8.309, "alpha": 90.01, "beta": 89.86, "gamma": 89.89}, "sites": [["Sr", "2i", 0.0106, 0.5501, 0.2491], ["Ca", "2i", 0.4864, 0.0485, 0.2502], ["Y", "1a", 0, 0, 0], ["Y", "1h", 0.5, 0.5, 0.5], ["Bi", "1b", 0, 0, 0.5], ["Bi", "1e", 0.5, 0.5, 0], ["O", "2i", 0.1164, 0.0294, 0.7406], ["O", "2i", 0.1903, 0.2895, 0.4474], ["O", "2i", 0.2052, 0.3071, 0.045], ["O", "2i", 0.294, 0.8091, 0.4384], ["O", "2i", 0.3154, 0.7948, 0.063], ["O", "2i", 0.4062, 0.5585, 0.7589]], "relaxed_in": "r²SCAN", "starting_structure": "a calculated one from the Materials Project"}, "ground_state": {"method": "r²SCAN", "program": "dft", "energy_above_hull_meV_per_atom": 3, "magnetic_order": "none"}, "notes_on_the_results": {"notes": ["The remaining notes are on the crystal's structure and ground state.", "Learned potentials relaxed some other structures of this formula and put them higher, and DFT didn't calculate them, so one may still be lower."]}, "run_times": {"this_property": ["r²SCAN relaxation in a fixed cell for the elastic constants, 3 runs (20 atoms, 64 k-points, 5 steps): 18 to 26 s each on 16 vCPUs, summing to 69 s.", "r²SCAN relaxation in a fixed cell for the elastic constants, 8 runs (20 atoms, 64 k-points): from 31 s (1 step) to 87 s (5 steps) on 4 vCPUs, summing to 7.7 min.", "r²SCAN relaxation in a fixed cell for the elastic constants, 2 runs (20 atoms, 64 k-points): 4 s (5 steps) and 4 s (4 steps) on one H100 GPU.", "Together these used 49 vCPU-minutes and 8 s of an H100."]}}